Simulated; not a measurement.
{"formula": "Ba3BPS7", "space_group": "Pnma", "property": "pair of antisites", "of": {"defect": "B and Ba on each other's sites", "charge": 0}, "method": {"name": "r²SCAN+rVV10 supercell, relaxed in a fixed cell", "program": "dft", "known_error": "It wasn't checked against measurement; in our tests larger cells changed it by up to 0.52 eV, and may change it by more where the two atoms aren't neighbours or leave their sites."}, "notes": ["Only the neutral defect was calculated, though in a crystal with a gap a charged one may cost less.", "An element's sites are numbered in the order in which the structure lists them.", "The remaining notes are on the crystal's structure and ground state.", "The gap in r²SCAN+rVV10 is typically 20 to 30% too narrow, by our tests."], "values": {"energy_to_exchange_two_nearby_atoms_eV": null}, "structure": {"cell": {"a": 8.809, "b": 6.583, "c": 21.145}, "sites": [["Ba", "4c", 0.0054, 0.25, 0.1016], ["Ba", "4c", 0.4125, 0.25, 0.7753], ["Ba", "4c", 0.4891, 0.25, 0.076], ["B", "4c", 0.2599, 0.25, 0.2259], ["P", "4c", 0.2401, 0.25, 0.9433], ["S", "4c", 0.0939, 0.25, 0.8685], ["S", "4c", 0.2067, 0.25, 0.3094], ["S", "4c", 0.4655, 0.25, 0.9189], ["S", "8d", 0.213, 0.5023, 0.998], ["S", "8d", 0.2215, 0.5152, 0.6814]], "relaxed_in": "r²SCAN+rVV10", "starting_structure": "a measured one from the Crystallography Open Database"}, "ground_state": {"method": "r²SCAN+rVV10", "program": "dft", "energy_above_hull_meV_per_atom": 0, "magnetic_order": "none"}, "notes_on_the_results": {"notes": ["Its energy isn't settled. Of the 66 atoms over 5.1 Å away, it moves 1 by more than the 0.5 Å that is allowed. The largest such move is S's 1.22 Å, so the supercell may be too small for it, or the crystal unstable. In a supercell of 96 atoms that repeats every 11.0 Å, the calculation gave 5.01 eV for the exchange of B–Ba2 (3.77 Å). A lone swap's energy in this crystal may be very different, so nothing here counts as a value. A learned potential (PET-OMat) gave DFT its first guess. B–Ba1 (3.45 Å) and B–Ba1 (4.24 Å) don't count, since on relaxing one of the two atoms goes back to its own site."]}, "run_times": {"this_property": ["The learned potential PET-OMat, relaxations of a supercell with an antisite pair, 2 runs (96 atoms): 2.1 min (2 defect positions) and 2.6 min (3 defect positions) on 16 vCPUs (AMD EPYC).", "r²SCAN+rVV10 relaxation in a fixed cell, 8 runs (96 atoms, 4 k-points): from 47 s (6 steps) to 5.0 min (23 steps) on 16 vCPUs, summing to 19 min.", "r²SCAN+rVV10 single point, 16 runs: from 11 s (48 atoms, 8 k-points) to 2.3 min (96 atoms, 4 k-points, spin-polarised) on 16 vCPUs, summing to 18 min.", "Together these used 11 vCPU-hours.", "Its runs, timed or not, include those on the perfect crystal."]}}